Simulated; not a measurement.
{"formula": "Fe3Ni6Zn", "space_group": "P2_1/m", "property": "electric field gradients and quadrupole couplings", "method": {"name": "r²SCAN", "program": "our DFT code", "known_error": "In our tests on 74 crystals, none a known magnet or with a U, 83 quadrupole couplings lay typically 10% from the measured ones, but small ones can be far off, and in four salts with nearly degenerate d orbitals Fe's Mössbauer splittings were mostly 1.6 to 3 times too large."}, "notes": ["The gradients are for atoms at rest. Vzz is the tensor's principal value of largest size. A coupling is the size of eQVzz/h, for the isotope's tabulated quadrupole moment Q (Stone, IAEA, INDC(NDS)-0833, 2021). A site's number counts its element's sites in the structure's order.", "The gradients are those of the magnetic state, whose order, uneven filling of the orbitals or slight distortion can give a site a gradient or an asymmetry that the structure's symmetry forbids. Where it makes a site's atoms differ, the largest is given. An NQR line leaves out the hyperfine field of that order, which would split it.", "The remaining notes are on the crystal's structure and ground state.", "r²SCAN puts the magnetic metals Cr, Fe and Co too low in energy beside many of their compounds, so one that has been made can seem unstable, most of all where that element is among its competing phases.", "r²SCAN can give a metal moments that are too large, or that the real one lacks, and can choose the wrong order."], "caution": "Some of these results are doubtful; see the notes after them.", "structure": {"cell": {"a": 7.845, "b": 3.562, "c": 7.975, "beta": 91.14}, "sites": [["Fe", "2e", 0.0536, 0.25, 0.4018], ["Fe", "2e", 0.2499, 0.25, 0.9974], ["Fe", "2e", 0.8494, 0.25, 0.7944], ["Ni", "2e", 0.1474, 0.25, 0.7032], ["Ni", "2e", 0.3519, 0.25, 0.297], ["Ni", "2e", 0.5506, 0.25, 0.9033], ["Ni", "2e", 0.6545, 0.25, 0.191], ["Ni", "2e", 0.7512, 0.25, 0.4941], ["Ni", "2e", 0.9503, 0.25, 0.0997], ["Zn", "2e", 0.4471, 0.25, 0.6069]], "relaxed_in": "r²SCAN", "starting_structure": "a calculated one from the Alexandria database"}, "values": {"sites": {"Fe1": {"Vzz_1e21_V_per_m2": 2.54, "asymmetry": 0.2}, "Fe2": {"Vzz_1e21_V_per_m2": -0.3, "asymmetry": 0.55}, "Fe3": {"Vzz_1e21_V_per_m2": 4.03, "asymmetry": 0.15}, "Ni1": {"Vzz_1e21_V_per_m2": 0.4, "asymmetry": 0.23, "isotope": "61Ni", "quadrupole_coupling_size_MHz": 1.57, "highest_NQR_line_MHz": 0.79}, "Ni2": {"Vzz_1e21_V_per_m2": 0.3, "asymmetry": 0.98, "isotope": "61Ni", "quadrupole_coupling_size_MHz": 1.17, "highest_NQR_line_MHz": 0.673}, "Ni3": {"Vzz_1e21_V_per_m2": -0.4, "asymmetry": 0.62, "isotope": "61Ni", "quadrupole_coupling_size_MHz": 1.57, "highest_NQR_line_MHz": 0.833}, "Ni4": {"Vzz_1e21_V_per_m2": -0.83, "asymmetry": 0.26, "isotope": "61Ni", "quadrupole_coupling_size_MHz": 3.25, "highest_NQR_line_MHz": 1.64}, "Ni5": {"Vzz_1e21_V_per_m2": 0.81, "asymmetry": 0.29, "isotope": "61Ni", "quadrupole_coupling_size_MHz": 3.17, "highest_NQR_line_MHz": 1.61}, "Ni6": {"Vzz_1e21_V_per_m2": -0.71, "asymmetry": 0.34, "isotope": "61Ni", "quadrupole_coupling_size_MHz": 2.77, "highest_NQR_line_MHz": 1.41}, "Zn": {"Vzz_1e21_V_per_m2": -0.67, "asymmetry": 0.92, "Vzz_axis": "at 42° to its shortest bond (to Ni)", "isotope": "67Zn", "quadrupole_coupling_size_MHz": 1.97, "highest_NQR_line_MHz": 0.529}}}, "ground_state": {"method": "r²SCAN", "program": "our DFT code", "energy_above_hull_meV_per_atom": 34, "magnetic_order": "ferromagnetic"}, "notes_on_the_results": {"notes": ["The gradient at Ni1, Ni2, Ni3, Ni4, Ni5 and Ni6 is less sure than the known error says. In our repeats of gradients over 0.3 × 10²¹ V/m² that passed our other checks, our DFT code's and VASP's sizes differed by over a quarter at 17 of 48 sites of Ni and 12 of 44 of Ir, against 4% of all others.", "At Fe1, Fe2, Fe3, Ni1, Ni2, Ni3, Ni4, Ni5 and Ni6, a coarser mesh of k-points may change the gradient by up to a quarter, or by 0.04 × 10²¹ V/m² where it is small.", "Where the asymmetry is near 1, Vzz's sign and axis say little."]}, "run_times": {"this_property": ["Our DFT code, r²SCAN single point with electric field gradients, 2 runs (20 atoms, spin-polarised): 3.9 min (840 k-points) and 4.3 min (400 k-points) on 16 vCPUs."]}}